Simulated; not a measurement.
{"formula": "MnPtSbO6", "space_group": "C2/c", "property": "Mössbauer parameters", "of": {"nucleus": "121Sb"}, "method": {"name": "r²SCAN", "program": "dft", "known_error": "In our tests its isomer shifts missed 16 measured ones by 0.5 mm/s on average, and its quadrupole couplings missed 83 measured ones of various elements, three of them Sb's, by 10% in the median."}, "notes": ["The parameters are for atoms at rest. Velocities are for the γ ray of 37.13 keV. They are calculated without the U, on the structure and in the magnetic order that r²SCAN+U gave. The coupling is eQVzz, for the ground level's tabulated quadrupole moment Q of −543 mb (Stone, IAEA, INDC(NDS)-0833, 2021).", "The hyperfine field rests on the calculated magnetic order, leaves out its orbital and dipolar parts, and isn't given as a value. At Sb in Pd₂MnSb it was 15% too large (Phys. Rev. C 13, OSTI 7362589).", "The isomer shift is against InSb, from the density at the nucleus by a straight line that is fitted to the measured shifts of 16 sites. In our tests that line put InSb itself at +0.47 mm/s, and not at zero. How well it ranks similar crystals hasn't been tested.", "Spin–orbit coupling is left out, which can move the gradients at and beside Pt and Sb. In our tests it moved some heavy elements' by next to nothing, and Bi's in Bi₂Se₃ by over half.", "The gradients are those of the magnetic state, whose order, uneven filling of the orbitals or slight distortion can give a site a gradient or an asymmetry that the structure's symmetry forbids.", "The remaining notes are on the crystal's structure and ground state.", "In our tests on oxides, the gap in r²SCAN with a U missed measured ones by 0.5 eV on average, and was about as often too wide as too narrow.", "r²SCAN+U can choose the wrong magnetic order, or give one to a crystal that really has none.", "With a U, an order of the d orbitals can distort a crystal far more than it really does."], "caution": "The crystal's structure or ground state is in some doubt; see the notes after the results.", "structure": {"cell": {"a": 5.242, "b": 8.72, "c": 8.745, "beta": 93.46}, "sites": [["Mn", "4a", 0, 0, 0], ["Pt", "4e", 0, 0.3287, 0.25], ["Sb", "4e", 0, 0.6634, 0.25], ["O", "8f", 0.1462, 0.4972, 0.1301], ["O", "8f", 0.1621, 0.1733, 0.6288], ["O", "8f", 0.1649, 0.1652, 0.1247]], "relaxed_in": "r²SCAN+U (U = 1.7 eV on Mn)", "starting_structure": "a calculated one from the Alexandria database"}, "values": {"sites": {"Sb": {"isomer_shift_mm_per_s": 6.72, "quadrupole_coupling_mm_per_s": -3.36, "Vzz_1e21_V_per_m2": 7.65, "asymmetry": 0.46, "Vzz_axis": "at 74° to its shortest bond (to O)", "contact_hyperfine_field_T": null}}}, "ground_state": {"method": "r²SCAN+U", "program": "dft", "energy_above_hull_meV_per_atom": 86, "magnetic_order": "ferromagnetic"}, "notes_on_the_results": {"notes": ["At Sb the calculation gives a contact hyperfine field of +24.0 T, counted as positive along the crystal's net spin moment.", "By Löwdin's projections, Sb's valence shell holds 1.04 s and 1.75 p electrons, of which the p orbital along the axis of Vzz holds 0.57 electrons, and the two across it 0.59 each on average. These counts move charge from anions to cations, so they compare only between sites with like neighbours, and to about 0.03 electron. In our tests an imbalance of under 0.2 electron followed the gradient poorly. In a few test crystals an s electron was worth about −19 mm/s of shift, and a p electron +1.", "The remaining notes are on the crystal's structure and ground state.", "The crystal's relaxation began in space group P-31c with 18 atoms in the primitive cell, and didn't keep that symmetry.", "Another structure of this formula, one built by analogy with a form of PtCrSbO₆, in space group Pc, lies 69 meV per atom below the crystal.", "The electrons with a U may settle in several states, and this is the lowest that a search found in this cell."]}, "run_times": {"this_property": ["r²SCAN single point, 3 runs (36 atoms, spin-polarised): from 35 s (24 k-points) to 1.8 min (108 k-points) on 16 vCPUs, summing to 3.7 min.", "r²SCAN single point with electric field gradients (36 atoms, 108 k-points, spin-polarised): 83 s on 16 vCPUs (AMD EPYC).", "Together these used 82 vCPU-minutes."]}}